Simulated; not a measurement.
{"formula": "LaAu3Si2", "space_group": "C2/m", "property": "relaxed structure and formation energy", "method": {"name": "r²SCAN", "program": "our DFT code", "known_error": "On alloys and other crystals with few anions or none in our tests, it missed measured formation enthalpies by 0.05 eV per atom and volumes by 1.5% on average. Its competing phases and elements may have used any of our builds. Put on one zero, their energies agreed within 0.13 meV per atom in nine of ten, but about one magnetic run in fifty ended in another state."}, "notes": ["A learned potential took the relaxation's first steps, and DFT finished it. No distortion of lower symmetry was looked for, except any that an order of spins or orbitals brings, so the crystal may be unstable against one.", "The values with spin–orbit coupling rest on a further run, with no atom moved. All the others leave it out. In our tests on six compounds, our DFT code and VASP differed by 0.01 eV per atom on average in the coupling's effect on the formation energy.", "The hull is built from a list of measured and predicted phases of these elements, in the same method. Most of those were relaxed by a learned potential and then loosely by DFT, which in a few left the potential's cell as it was.", "In our tests the cohesive energies of 22 transition metals missed by 0.4 eV per atom on average, and a compound carries its elements' errors in proportion.", "The states at the Fermi level are averaged over about 0.1 eV.", "A label such as Au1 counts that element's sites, in the structure's order.", "The formation energy is relative to double hcp La, fcc Au and diamond Si.", "Our list of phases has no other structure of this formula, so none was compared."], "structure": {"cell": {"a": 15.911, "b": 4.327, "c": 7.572, "beta": 114.7}, "sites": [["La", "4i", 0.1521, 0, 0.0735], ["Au", "4i", 0.0411, 0, 0.3584], ["Au", "4i", 0.3174, 0, 0.5903], ["Au", "4i", 0.3836, 0, 0.2758], ["Si", "4i", 0.1866, 0, 0.6823], ["Si", "4i", 0.4863, 0, 0.8348]], "relaxed_in": "r²SCAN", "before_relaxation": {"source": "a calculated one from the Alexandria database", "space_group": "C2/m", "cell": {"a": 15.998, "b": 4.346, "c": 7.613, "beta": 115}, "sites": [["La", "4i", 0.1513, 0, 0.0736], ["Au", "4i", 0.0408, 0, 0.3594], ["Au", "4i", 0.3176, 0, 0.5873], ["Au", "4i", 0.3832, 0, 0.2725], ["Si", "4i", 0.1885, 0, 0.6865], ["Si", "4i", 0.4862, 0, 0.8358]]}}, "values": {"formation_energy_eV_per_atom": -0.56, "energy_above_hull_meV_per_atom": 39, "cohesive_energy_eV_per_atom": 4.48, "band_gap_eV": 0.0, "states_at_fermi_level_per_eV_per_atom": 0.32, "unenhanced_sommerfeld_coefficient_mJ_per_K2_per_mol_of_atoms": 0.77, "density_g_per_cm3": 11.02, "volume_Å3_per_atom": 19.73, "magnetic_order": "none", "formation_energy_with_spin_orbit_eV_per_atom": -0.577, "band_gap_with_spin_orbit_eV": 0.0, "states_at_fermi_level_with_spin_orbit_per_eV_per_atom": 0.33, "dimensions_of_bonding": 3, "is_polar": false, "nearest_neighbours_Å": {"Si–Si": 2.35, "Au–Si": 2.46, "La–Au": 3.22}, "neighbours": {"La": "8 Au at 3.22 to 3.69 Å and 7 Si at 3.23 to 3.36 Å", "Au1": "3 Si (2 at 2.54 and 1 at 2.57 Å), 7 Au at 2.94 to 3.32 Å and 2 La at 3.31 and 3.43 Å", "Au2": "4 Si (1 at 2.46, 1 at 2.55 and 2 at 2.97 Å, the nearest two 124° apart), 5 Au (2 at 2.95, 1 at 2.98 and 2 at 3.03 Å) and 3 La (2 at 3.22 and 1 at 3.69 Å)", "Au3": "3 Si (2 at 2.51 and 1 at 2.54 Å), 5 Au (1 at 2.98, 2 at 3.17 and 2 at 3.32 Å) and 3 La (2 at 3.28 and 1 at 3.35 Å)", "Si1": "6 Au (4 at 2.46 to 2.57 and 2 at 2.97 Å) and 3 La (1 at 3.23 and 2 at 3.27 Å)", "Si2": "1 Si at 2.35 Å, 4 Au (3 at 2.54 and 1 at 2.55 Å) and 4 La (2 at 3.31 and 2 at 3.36 Å)"}, "lowest_mixture_of_other_formulas": [{"formula": "LaAu4Si2", "space_group": "Cmmm", "share_of_atoms": 0.583, "formation_energy_eV_per_atom": -0.531, "structure_is_by_analogy": true}, {"formula": "LaAu2Si2", "space_group": "I4/mmm", "share_of_atoms": 0.417, "formation_energy_eV_per_atom": -0.693, "structure_is_from": "the Materials Project"}], "energy_above_that_mixture_meV_per_atom": 39}, "notes_on_the_results": {"notes": ["The relaxed crystal is itself among the listed phases, one from Alexandria.", "No lower state came from starting with parallel spins."]}, "run_times": {"relaxation_and_ground_state": ["The learned potential PET-MAD, first guess at the structure, which DFT may not use (12 atoms): 21 s on 4 vCPUs (Intel Xeon).", "Our DFT code, r²SCAN single point, 2 runs (12 atoms): 10 s (135 k-points, light settings) and 18 s (48 k-points, spin-polarised) on 4 vCPUs (AMD EPYC).", "Our DFT code, r²SCAN single point, 3 runs (12 atoms): from 11 s (135 k-points, spin-polarised, light settings) to 15 s (384 k-points) on 16 vCPUs (AMD EPYC), summing to 38 s.", "Our DFT code, r²SCAN relaxation, 2 runs (12 atoms): 17 s (160 k-points, 6 steps) and 36 s (384 k-points, 7 steps) on 16 vCPUs (AMD EPYC).", "Our DFT code, r²SCAN single point with band energies (12 atoms, 192 k-points, bands at 278 k-points): 22 s on 16 vCPUs (AMD EPYC).", "Our DFT code, r²SCAN single point with density of states (12 atoms, 80 k-points, 640-point k-mesh for the density of states): 18 s on 16 vCPUs (AMD EPYC).", "Our DFT code, r²SCAN+SOC single point with density of states (12 atoms, 80 k-points, 640-point k-mesh for the density of states): 52 s on 16 vCPUs (AMD EPYC).", "Together these used 52 vCPU-minutes."]}}